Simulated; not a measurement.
{"step": "Si• + HCl → Si–Cl + H", "site": "a dangling bond on Si, backed by two Si and one Ge (a model of the Pb1 centre)", "place": "1.0 Å into the Si₀.₅Ge₀.₅ from interface 1, strained Si₀.₅Ge₀.₅(001) under SiO₂", "stack": "SiO₂ on strained Si₀.₅Ge₀.₅(001)", "series": ["a molecule that passivates one dangling bond and frees an H atom (at H109, a dangling bond on Si, backed by two Si and one Ge (a model of the Pb1 centre)) in a stack of SiO₂ on strained Si₀.₅Ge₀.₅(001), by the molecule", "the step X• + HCl → X–Cl + H (X is the site's own atom), at the dangling bonds in a stack of SiO₂ on strained Si₀.₅Ge₀.₅(001)", "X• + HCl → X–Cl + H (X is the site's own atom), at the dangling bond that H109 leaves in a stack of SiO₂ on Si(001) (model 3), and in stacks of the same bonding, by the channel's share of Ge"], "model": "The clean cell has 208 atoms and is 10.9 × 10.9 Å in the plane. It repeats 18 Å of Si₀.₅Ge₀.₅ and 12 Å of amorphous SiO₂, with no vacuum. In the plane the Si₀.₅Ge₀.₅ has r²SCAN's lattice constant of Si (a = 5.444 Å). The alloy is ordered, but its atoms that bond to the film's anions are all Si, and so are those that bear H. Its band edges are those of a 16-atom cell, which in r²SCAN lay within 0.06 eV (about 10% of the gap) of the mean of six random 64-atom ones. The film is one small, fully bonded network of about 2.2 g/cm³, which stands in for the glass. The channel's atoms with one, two and three bonds to O number 2, 5 and 2 at interface 1, and 2, 5 and 0 at interface 2. The cell has the bonds of a model of SiO₂ on Si(001). That is one of 48 networks that were annealed by switching bonds under a model of springs, with six H atoms on chosen sorts of site. The learned potential PET-MAD relaxed the lowest, and r²SCAN chose among eight for a low energy, a clean gap, a small field in the channel and a usual density. The cell was aged until 47 anneals and pushes with PET-MAD proposed nothing that r²SCAN put 0.01 eV lower. r²SCAN then relaxed its atoms and its period. A real interface has many local structures, and this is only one. The disorder of so small a cell leaves a built-in field of about 0.5 V/nm in the film, in HSE06, which shifts its levels with depth.", "method": "Plane-wave PAW DFT in our DFT code, with waves that fade out about a cutoff of 510 eV and end at 561, the one k-point (¼, ¼, ¼) and 0.01 eV of Gaussian smearing. A model of springs sketched routes for this step, with its possible partners and the sides from which they meet. A learned potential followed those, and proposed 2 routes. The meta-GGA r²SCAN took a single point at each one's top, and relaxed the ends of each, with all atoms free in a fixed lattice. It ran a climbing-image nudged elastic band of five inner images on 2 of them, and the one with about the lowest top is given, with a preference for the named bonds and for low ends. The screened hybrid HSE06 then relaxed that route's ends and band again. The values in the double range-separated hybrid HISS and the long-range corrected hybrid LC-ωPBE are single points on HSE06's structures. The values in r²SCAN+rVV10 and the GGA RPBE are single points on r²SCAN's structures. The periodic images of each stage's fitted dipole are removed by this study's own model of layered dielectrics. Every functional's start, top and end were solved with a search for lower electronic states. This is one step at one site of one model, and another mechanism can be lower. The energies have no vibrations, tunnelling or temperature.", "known_errors": "Against 10 measured activation energies of H₂'s reaction with dangling bonds and of the H's loss, with zero-point terms, HSE06 was 0.35 eV off on average (16% of their size). That missed our marks, but beat predicting no change between like cases. The others' mean misses were: HISS 0.36 eV (17%), r²SCAN 0.39 eV (18%). At the Si and Ge of a channel, its barriers counted from H₂ in the gas were on average 0.33 eV too low (21%), and its energies to free an H atom 0.48 eV too high (18%). Some of the measured barriers count from H₂ dissolved in the oxide, which could move that first error by 0.1 eV (6%) either way. Those are all in Si, SiGe, SiC or SiO₂, and no other material's, passivant's or step's energy was checked. In 162 cases drawn at random, a wider search from another seed found a top over 0.1 eV lower in r²SCAN for 11, by up to 1.05 eV (65% of its barrier). In 124 cases, VASP's r²SCAN barrier on the same structures differed by 0.01 eV on average (0.9%). A site alone was relaxed once from the clean stack's structure, with no search for lower forms. ", "conventions": "The reaction energy is the end's less the start's. Each is this route's own local minimum, with the reactants or the products side by side, and their lowest form can lie well under it. Atoms keep their numbers in the clean stack, but for added ones and the site's own H, which follow those, and z runs across the layers. Each near atom is given in one periodic image, so a bond may cross the cell's edge. An IAO charge is an atom's charge in our DFT code's intrinsic atomic orbitals.", "bonds_in_HSE06": {"broken": ["Cl209–H210"], "formed": ["Si102–Cl209"]}, "barrier_eV": {"HSE06": 1.68, "HISS": 1.74, "LC-ωPBE": 1.84, "r²SCAN": 1.61, "r²SCAN+rVV10": 1.59, "RPBE": 1.75}, "reverse_barrier_eV": {"HSE06": 0.39, "HISS": 0.5, "LC-ωPBE": 0.63, "r²SCAN": 0.27, "r²SCAN+rVV10": 0.28, "RPBE": 0.28}, "reaction_energy_eV": {"HSE06": 1.29, "HISS": 1.23, "LC-ωPBE": 1.21, "r²SCAN": 1.33, "r²SCAN+rVV10": 1.31, "RPBE": 1.48}, "eV over the neutral dangling bond alone and HCl in the gas": {"start": {"HSE06": 0.24, "HISS": 0.17, "LC-ωPBE": 0.22, "r²SCAN": -0.02, "r²SCAN+rVV10": -0.29, "RPBE": 0.65}, "top": {"HSE06": 1.91, "HISS": 1.91, "LC-ωPBE": 2.06, "r²SCAN": 1.59, "r²SCAN+rVV10": 1.3, "RPBE": 2.4}, "end": {"HSE06": 1.52, "HISS": 1.41, "LC-ωPBE": 1.43, "r²SCAN": 1.32, "r²SCAN+rVV10": 1.02, "RPBE": 2.12}}, "eV over the neutral passivated site alone and a free H atom": {"start": {"HSE06": -1.26, "HISS": -1.22, "LC-ωPBE": -1.18, "r²SCAN": -1.42, "r²SCAN+rVV10": -1.47, "RPBE": -1.38}, "top": {"HSE06": 0.41, "HISS": 0.52, "LC-ωPBE": 0.66, "r²SCAN": 0.19, "r²SCAN+rVV10": 0.12, "RPBE": 0.38}, "end": {"HSE06": 0.02, "HISS": 0.02, "LC-ωPBE": 0.03, "r²SCAN": -0.08, "r²SCAN+rVV10": -0.16, "RPBE": 0.1}}, "reaction_energy_between_the_separated_parts_eV": {"HSE06": 1.5, "HISS": 1.39, "LC-ωPBE": 1.4, "r²SCAN": 1.4, "r²SCAN+rVV10": 1.18, "RPBE": 2.02}, "agreement_of_the_functionals": {"spread_of_the_barrier": "0.25 eV, or 15% of HSE06's barrier", "all_give_the_reaction_energy_one_sign": true}, "paths": {"HSE06": {"distance_along_it_angstrom": [0.0, 1.32, 2.86, 4.06, 5.39, 6.76, 8.12], "uncorrected_energy_eV": [0.0, 0.1, 0.41, 0.8, 1.68, 1.31, 1.29], "lengths_angstrom": {"Si102–Cl209": [6.22, 5.34, 4.11, 3.16, 2.23, 2.08, 2.08], "Cl209–H210": [1.29, 1.29, 1.29, 1.28, 1.67, 3.16, 4.41]}}, "r²SCAN": {"distance_along_it_angstrom": [0.0, 1.35, 2.74, 4.25, 5.5, 6.94, 8.59], "uncorrected_energy_eV": [0.0, 0.09, 0.35, 0.83, 1.61, 1.35, 1.33], "lengths_angstrom": {"Si102–Cl209": [6.25, 5.36, 4.36, 3.15, 2.25, 2.09, 2.09], "Cl209–H210": [1.29, 1.29, 1.3, 1.28, 1.68, 3.23, 4.75]}}}, "hydrogen's_vibrations_in_r²SCAN": {"moving_atoms_with_all_others_held": ["H210"], "harmonic_modes_per_cm": {"start": [368, 512, 2691], "top": ["540i", 276, 454], "end": [98, 127, 221]}, "zero_point_energy_to_add_eV": {"barrier": {"H": -0.176, "D": -0.125}, "reverse_barrier": {"H": 0.018, "D": 0.012}, "reaction_energy": {"H": -0.194, "D": -0.137}}}, "rates": {"about": "Estimates as (kT/h) exp(−barrier/kT), with any zero-point term above, and with no entropy or tunnelling. They are for atoms that already lie as at that end, so the supply of a reactant isn't in them. A barrier under 0.15 eV has none, nor has a path with no top between its ends, or an end that is held or that lies over a dip. The isotope ratio is from the harmonic partition functions of the modes above. An error of 0.1 eV is a factor of 18 at 125 °C, and of 6 at 400 °C.", "forward at 125 °C": {"log10_per_second": {"HSE06": -6.1, "HISS": -6.9, "LC-ωPBE": -8.1, "r²SCAN": -5.2, "r²SCAN+rVV10": -5.0, "RPBE": -7.0}, "spread_in_decades": 3.1, "rate_over_that_with_D_for_every_moving_H": 4.3}, "forward at 400 °C": {"log10_per_second": {"HSE06": 1.9, "HISS": 1.4, "LC-ωPBE": 0.7, "r²SCAN": 2.4, "r²SCAN+rVV10": 2.6, "RPBE": 1.4}, "spread_in_decades": 1.9, "rate_over_that_with_D_for_every_moving_H": 2.4}, "reverse at 125 °C": {"log10_per_second": {"HSE06": 7.8, "HISS": 6.4, "LC-ωPBE": 4.7, "r²SCAN": 9.3, "r²SCAN+rVV10": 9.1, "RPBE": 9.1}, "spread_in_decades": 4.6, "rate_over_that_with_D_for_every_moving_H": 1.3}, "reverse at 400 °C": {"log10_per_second": {"HSE06": 10.1, "HISS": 9.3, "LC-ωPBE": 8.3, "r²SCAN": 11.0, "r²SCAN+rVV10": 10.9, "RPBE": 10.9}, "spread_in_decades": 2.7, "rate_over_that_with_D_for_every_moving_H": 1.4}}, "electrons_in_HSE06": {"gap of Si₀.₅Ge₀.₅, eV": 0.74, "start": {"iao_charges": {"Cl209": -0.23, "H210": 0.23, "Si102": -0.09}, "hirshfeld_spins": {"Si102": 0.57}, "localised orbitals over the valence edge of Si₀.₅Ge₀.₅": [{"eV": -0.68, "spin": "up", "filling": 1.0, "largest_shares": {"Si102": 0.24, "Si81": 0.05, "Ge91": 0.05, "Ge86": 0.04}}, {"eV": 0.91, "spin": "down", "filling": 0.0, "largest_shares": {"Si102": 0.39}}]}, "top": {"iao_charges": {"Cl209": -0.16, "H210": 0.0, "Si102": 0.11}, "hirshfeld_spins": {"H210": 0.46, "Si102": 0.18, "Cl209": 0.15}, "localised orbitals over the valence edge of Si₀.₅Ge₀.₅": [{"eV": -0.74, "spin": "up", "filling": 1.0, "largest_shares": {"H210": 0.26, "Si102": 0.12, "Cl209": 0.11}}]}, "end": {"iao_charges": {"Cl209": -0.24, "H210": 0.01, "Si102": 0.23}, "hirshfeld_spins": {"H210": 0.87}}}, "ends_in_HSE06": {"start": [{"atom": "Cl209", "bonds_angstrom": {"H210": 1.29}}, {"atom": "H210", "bonds_angstrom": {"Cl209": 1.29}}, {"atom": "Si102", "bonds_angstrom": {"Si94": 2.312, "Si97": 2.328, "Ge91": 2.353}, "bond_angles_degrees": [107.3, 108.8, 113.1]}], "end": [{"atom": "Cl209", "bonds_angstrom": {"Si102": 2.08}}, {"atom": "H210", "bonds_angstrom": {}}, {"atom": "Si102", "bonds_angstrom": {"Cl209": 2.08, "Si97": 2.33, "Si94": 2.339, "Ge91": 2.374}, "bond_angles_degrees": [86.4, 109.3, 109.5, 112.0, 114.2, 123.7]}]}, "near_atoms_in_HSE06_angstrom": {"start": {"H210": [0.89, 0.55, 1.68], "Cl209": [-0.11, 0.09, 2.36], "O177": [1.77, -1.69, 0.17], "O166": [2.62, 0.66, 0.97], "O191": [-0.27, 2.12, -1.55], "Si125": [-1.84, 1.72, -1.38], "O152": [-2.23, 0.15, -1.68], "O173": [-0.52, -3.05, 0.04], "Si124": [2.92, -0.96, 1.03], "Si138": [1.06, -3.02, -0.36], "O193": [-3.06, 0.33, 2.14], "Si137": [-2.88, 1.86, 1.65], "Si102": [0.12, -0.61, -3.82], "O197": [1.28, -3.02, -1.96], "O114": [2.83, -1.59, 2.5], "Si126": [3.38, 1.82, 1.83], "Si97": [1.72, -2.22, -3.28], "O147": [2.37, 2.45, 2.92], "O153": [-2.16, 2.7, 2.84], "H115": [3.11, -1.1, 3.28], "O108": [3.22, -1.56, -3.31], "Ge91": [1.23, 1.13, -4.94], "O194": [-1.23, 1.58, 5.05], "Si94": [-1.53, -1.61, -5.09], "O107": [2.01, -3.35, -4.41]}, "top, those over 0.1 Å from the start": {"H210": [0.0, 0.0, 0.0], "Cl209": [0.2, -0.4, -1.61], "O177": [1.79, -1.87, 0.32], "O191": [-0.46, 2.32, -1.67], "Si125": [-2.0, 1.84, -1.42], "O152": [-2.52, 0.32, -1.73], "O173": [-0.48, -3.2, -0.02], "Si124": [2.86, -1.02, 1.16], "Si138": [1.12, -3.14, -0.36], "O193": [-2.87, 0.31, 2.14], "Si102": [0.23, -0.75, -3.81], "O197": [1.44, -3.13, -1.94], "O114": [2.67, -1.53, 2.68], "Si97": [1.84, -2.36, -3.31], "O147": [2.37, 2.34, 2.98], "H115": [3.07, -1.05, 3.4], "O108": [3.29, -1.64, -3.35], "O107": [2.12, -3.49, -4.43]}, "end, those over 0.1 Å from the start": {"H210": [0.03, -0.07, 2.62], "Cl209": [0.21, -0.39, -1.78], "O177": [1.74, -1.8, 0.27], "O191": [-0.45, 2.33, -1.64], "Si125": [-1.99, 1.83, -1.41], "O152": [-2.52, 0.31, -1.72], "O173": [-0.5, -3.18, -0.05], "Si124": [2.83, -0.99, 1.12], "Si138": [1.1, -3.11, -0.39], "O193": [-2.91, 0.3, 2.13], "Si102": [0.26, -0.77, -3.83], "O197": [1.45, -3.13, -1.96], "O114": [2.64, -1.51, 2.63], "Si97": [1.86, -2.39, -3.34], "H115": [3.04, -1.04, 3.36], "O108": [3.31, -1.66, -3.38], "O107": [2.15, -3.53, -4.44]}}, "other_routes_in_r²SCAN": ["Its top lies 0.59 eV under the given one's, and in it Si94–Si102 also breaks."], "run_times": ["r²SCAN relaxation in our DFT code (208 atoms): 57 s on 16 vCPUs (AMD EPYC).", "r²SCAN single point with a search for lower states in our DFT code, 6 runs (207 to 209 atoms): 113 to 505 s each on 16 vCPUs (AMD EPYC, Intel Xeon).", "sketches of the reaction's routes from a model of springs, 2 runs: 5 to 6 s each on 2 vCPUs (AMD EPYC).", "searches for saddles and their ends with a learned potential, and not DFT, 2 runs (209 atoms): 21 to 59 s each on one shared H100.", "r²SCAN single point in our DFT code, 6 runs (209 atoms): 94 to 423 s each on 16 vCPUs (AMD EPYC, AMD EPYC 9755, Intel Xeon).", "r²SCAN relaxation of a reaction's end in our DFT code, 13 runs (207 to 209 atoms): 112 to 736 s each on 16 vCPUs (AMD EPYC, AMD EPYC 9755, Intel Xeon, Intel Xeon 6975P-C, Intel Xeon Platinum 8259CL).", "r²SCAN elastic band in our DFT code, 5 runs (209 atoms): 1,018 to 4,147 s each on 32 vCPUs (AMD EPYC, Intel Xeon).", "HSE06 relaxation in our DFT code (208 atoms): 292 s on 16 vCPUs (AMD EPYC).", "HSE06 single point with a search for lower states in our DFT code, 2 runs (207 to 208 atoms): 31 to 32 s each on one H200.", "HSE06 relaxation of a reaction's end in our DFT code, 2 runs (209 atoms): 476 to 949 s each on 16 vCPUs (AMD EPYC, Intel Xeon 6975P-C).", "HSE06 elastic band in our DFT code (209 atoms): 8,755 s on 32 vCPUs (Intel Xeon).", "HSE06 single point with a search for lower states in our DFT code, 4 runs (208 to 209 atoms): 34 to 38 s each on one H100.", "HSE06 relaxation of a reaction's end in our DFT code (207 atoms): 21 s on one H200.", "HSE06 relaxation of a reaction's end in our DFT code (208 atoms): 18 s on one H100.", "HISS single point with a search for lower states in our DFT code, 5 runs (208 to 209 atoms): 47 to 64 s each on one H100.", "HISS single point with a search for lower states in our DFT code (207 atoms): 46 s on one H200.", "RPBE single point with a search for lower states in our DFT code, 6 runs (207 to 209 atoms): 84 to 347 s each on 16 vCPUs (AMD EPYC, Intel Xeon, Intel Xeon 6975P-C).", "r²SCAN+rVV10 single point with a search for lower states in our DFT code, 6 runs (207 to 209 atoms): 103 to 387 s each on 16 vCPUs (AMD EPYC, AMD EPYC 9755, Intel Xeon).", "LC-ωPBE single point with a search for lower states in our DFT code, 4 runs (208 to 209 atoms): 67 to 80 s each on one H100.", "LC-ωPBE single point with a search for lower states in our DFT code, 2 runs (207 to 208 atoms): 62 to 73 s each on one H200.", "r²SCAN displacements of hydrogen in our DFT code, 3 runs (209 atoms): 478 to 899 s each on 16 vCPUs (AMD EPYC 9755, Intel Xeon, Intel Xeon 6975P-C).", "r²SCAN relaxation of a reaction's end in our DFT code (209 atoms): 17 s on one H100.", "search of the reaction's routes with the learned potential PET-MAD (209 atoms): 623 s on 16 vCPUs (AMD EPYC)."]}